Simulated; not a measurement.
{"formula": "PbFeGe3O7(OH)2·H2O", "space_group": "P2_1/m", "property": "phonon spectrum", "method": {"name": "harmonic phonons by finite displacements in r²SCAN+U", "program": "The DFT code for the forces and phonopy 4.13 for the interpolation, with our own scripts for the force constants and sums", "known_error": "In our tests of r²SCAN on magnetic insulators, mostly with a U, the highest optical frequency at Γ, without any longitudinal shift, was typically 1% from the measured one and at worst 35% (17 crystals), and the entropy, which lacks the spins' part, up to 22% too low (4)."}, "notes": ["The force constants are from frozen waves at 8 distinct wavevectors, on a superlattice that is at least 10 Å across.", "The LO–TO splitting is from Born charges and ε∞ found by perturbation theory with PBEsol+U, on the crystal as relaxed in PBEsol+U, with a U of 3.5 eV on Fe, so the longitudinal modes and the highest frequency are less sure than the rest.", "The optical frequencies at Γ are without the shift of the longitudinal modes.", "The sums over the modes are given whether or not the crystal survives to each temperature, and leave out anharmonicity, thermal expansion and the spins' part.", "An instability between the calculated wavevectors could be missed, as could a weak one to a uniform strain.", "The Debye temperature is that of a Debye spectrum with the same mean frequency, and can lie far from the usual one, which rests on the sound waves.", "The dispersion's lines are in the reciprocal axes of the conventional cell, and run from Γ up to the wave that doubles the primitive cell. A point with * is interpolated, which is least sure for the lowest branches, and can make a real mode imaginary. At ζ = 0 the longitudinal modes have their shift for that direction. Only the lowest and the highest modes are listed, and … stands for the rest.", "Wavevectors q are in the reciprocal axes of the conventional cell.", "The vibrations are calculated without spin–orbit coupling, which can shift them with such heavy atoms.", "The remaining notes are on the crystal's structure and ground state.", "In our tests on oxides, the gap in r²SCAN with a U missed measured ones by 0.5 eV on average, and was about as often too wide as too narrow.", "With spin–orbit coupling a gap in r²SCAN+U is usually too narrow, so it needn't be nearer the real one than the gap without.", "r²SCAN+U can choose the wrong magnetic order, or give one to a crystal that really has none."], "caution": "The crystal's structure or ground state is in some doubt; see the notes after the results.", "structure": {"cell": {"a": 5.414, "b": 13.59, "c": 5.91, "beta": 111.95}, "sites": [["Pb", "2e", 0.3234, 0.25, 0.149], ["Fe", "2a", 0, 0, 0], ["Ge", "2d", 0.5, 0, 0.5], ["Ge", "4f", 0.0023, 0.629, 0.4639], ["O", "2e", 0.0735, 0.25, 0.4739], ["O", "2e", 0.6834, 0.25, 0.9559], ["O", "4f", 0.1387, 0.1129, 0.8514], ["O", "4f", 0.1596, 0.0616, 0.3749], ["O", "4f", 0.3469, 0.6111, 0.5999], ["O", "4f", 0.3965, 0.5565, 0.1893], ["H", "4f", 0.3457, 0.6906, 0.1447], ["H", "4f", 0.4552, 0.0601, 0.867]], "relaxed_in": "r²SCAN+U (U = 2.5 eV on Fe)", "starting_structure": "a measured one from the Crystallography Open Database"}, "values": {"has_imaginary_modes": false, "highest_frequency_cm-1": 3524, "optical_frequencies_at_gamma_cm-1": [54, 55, 58, 65, 66, 74, 79, 82, 117, 122, 126, 138, 138, 139, 144, 146, 158, 160, 163, 169, 175, 180, 186, 187, 194, 206, 211, 213, 216, 227, 230, 235, 238, 241, 243, 245, 264, 267, 268, 280, 293, 300, 301, 304, 310, 331, 332, 334, 337, 342, 389, 390, 391, 397, 398, 398, 400, 416, 430, 453, 472, 477, 489, 489, 492, 492, 492, 498, 511, 513, 532, 539, 569, 577, 610, 614, 629, 660, 707, 715, 720, 726, 731, 736, 737, 745, 747, 766, 766, 795, 797, 822, 862, 884, 896, 904, 924, 1101, 1108, 1127, 1134, 1552, 1554, 3404, 3404, 3435, 3442, 3453, 3470, 3497, 3508], "highest_longitudinal_frequency_at_gamma_cm-1": 3524, "frequencies_at_zone_boundary_cm-1": {"q = (0, 1/2, 0)": [34, 34, 34, 34, 66, 66, 67, 67, 74, 74, 98, 98, 122, 122, 133, 133, 143, 143, 149, 149, 166, 166, 176, 176, 184, 184, 199, 199, 206, 206, 218, 218, 224, 224, 235, 235, 243, 243, 261, 261, 268, 268, 290, 290, 301, 301, 307, 307, 331, 331, 340, 340, 388, 388, 393, 393, 398, 398, 399, 399, 426, 426, 465, 465, 480, 480, 491, 491, 493, 493, 508, 508, 535, 535, 563, 563, 610, 610, 623, 623, 691, 691, 716, 716, 724, 724, 736, 736, 743, 743, 790, 790, 805, 805, 832, 832, 903, 903, 913, 913, 1104, 1104, 1131, 1131, 1553, 1553, 3404, 3404, 3438, 3438, 3462, 3462, 3514, 3514], "q = (1/2, 0, 1/2)": [48, 51, 56, 60, 65, 66, 96, 102, 103, 111, 116, 118, 123, 123, 142, 143, 154, 156, 164, 165, 168, 177, 180, 182, 188, 190, 194, 199, 208, 211, 214, 220, 220, 230, 234, 236, 236, 246, 257, 259, 263, 268, 270, 284, 291, 292, 306, 308, 339, 348, 355, 358, 359, 360, 364, 370, 395, 406, 412, 418, 422, 428, 442, 475, 479, 480, 484, 493, 496, 499, 506, 522, 522, 525, 538, 553, 563, 581, 611, 628, 676, 719, 722, 734, 736, 736, 744, 755, 761, 765, 769, 779, 797, 805, 819, 878, 881, 889, 910, 942, 1104, 1110, 1118, 1126, 1550, 1552, 3401, 3402, 3435, 3444, 3455, 3486, 3495, 3512], "q = (1/2, 1/2, 1/2)": [49, 49, 59, 59, 65, 65, 99, 99, 109, 109, 112, 112, 127, 127, 142, 142, 153, 153, 160, 160, 177, 177, 181, 181, 188, 188, 199, 199, 213, 213, 216, 216, 218, 218, 234, 234, 243, 243, 260, 260, 264, 264, 273, 273, 295, 295, 307, 307, 347, 347, 354, 354, 358, 358, 368, 368, 400, 400, 416, 416, 423, 423, 459, 459, 478, 478, 489, 489, 496, 496, 515, 515, 526, 526, 547, 547, 566, 566, 622, 622, 704, 704, 723, 723, 736, 736, 743, 743, 764, 764, 774, 774, 805, 805, 845, 845, 886, 886, 930, 930, 1106, 1106, 1123, 1123, 1551, 1551, 3402, 3402, 3438, 3438, 3468, 3468, 3507, 3507], "q = (0, 0, 1/2)": [52, 54, 54, 57, 66, 69, 76, 82, 92, 92, 108, 117, 120, 128, 128, 141, 145, 150, 157, 157, 158, 162, 167, 176, 179, 191, 193, 193, 197, 205, 212, 217, 224, 226, 232, 240, 245, 246, 254, 259, 269, 275, 277, 291, 298, 299, 308, 316, 319, 320, 334, 350, 350, 351, 364, 377, 390, 394, 401, 430, 434, 442, 453, 454, 469, 480, 480, 484, 504, 506, 506, 526, 528, 531, 545, 567, 582, 588, 618, 631, 666, 715, 715, 719, 727, 729, 736, 754, 765, 776, 778, 783, 786, 803, 806, 861, 882, 887, 903, 924, 1103, 1110, 1124, 1132, 1549, 1553, 3404, 3404, 3435, 3442, 3452, 3470, 3495, 3502], "q = (0, 1/2, 1/2)": [52, 52, 54, 54, 69, 69, 81, 81, 89, 89, 105, 105, 132, 132, 136, 136, 147, 147, 153, 153, 163, 163, 175, 175, 180, 180, 194, 194, 199, 199, 217, 217, 226, 226, 235, 235, 250, 250, 252, 252, 270, 270, 289, 289, 299, 299, 307, 307, 320, 320, 340, 340, 352, 352, 371, 371, 393, 393, 413, 413, 444, 444, 452, 452, 474, 474, 481, 481, 503, 503, 521, 521, 529, 529, 553, 553, 585, 585, 625, 625, 694, 694, 717, 717, 728, 728, 733, 733, 776, 776, 781, 781, 802, 802, 826, 826, 888, 888, 915, 915, 1106, 1106, 1129, 1129, 1551, 1551, 3404, 3404, 3438, 3438, 3461, 3461, 3500, 3500], "q = (1/2, 1/2, 0)": [53, 53, 60, 60, 64, 64, 94, 94, 108, 108, 112, 112, 139, 139, 146, 146, 151, 151, 169, 169, 174, 174, 182, 182, 189, 189, 204, 204, 206, 206, 213, 213, 224, 224, 227, 227, 236, 236, 256, 256, 264, 264, 278, 278, 296, 296, 302, 302, 337, 337, 349, 349, 364, 364, 384, 384, 385, 385, 414, 414, 442, 442, 457, 457, 481, 481, 486, 486, 497, 497, 508, 508, 518, 518, 560, 560, 564, 564, 620, 620, 692, 692, 727, 727, 729, 729, 740, 740, 768, 768, 773, 773, 811, 811, 851, 851, 886, 886, 933, 933, 1104, 1104, 1135, 1135, 1550, 1550, 3402, 3402, 3438, 3438, 3468, 3468, 3504, 3504], "q = (1/2, 0, 0)": [55, 55, 57, 61, 61, 62, 92, 93, 108, 113, 120, 126, 133, 133, 143, 147, 147, 148, 166, 172, 174, 174, 181, 182, 183, 200, 202, 203, 205, 206, 214, 214, 220, 225, 227, 234, 238, 245, 247, 251, 261, 264, 277, 283, 294, 297, 299, 304, 327, 342, 350, 358, 361, 363, 380, 384, 384, 392, 414, 415, 431, 450, 453, 462, 478, 480, 486, 489, 498, 505, 509, 509, 511, 520, 542, 555, 572, 586, 606, 629, 659, 720, 726, 729, 733, 738, 738, 746, 753, 763, 772, 776, 803, 817, 834, 880, 882, 884, 918, 942, 1101, 1107, 1131, 1137, 1549, 1550, 3401, 3402, 3435, 3444, 3457, 3477, 3500, 3505]}, "dispersion_cm-1": {"(ζ, 0, 0)": {"ζ = 0": [0, 0, 0, 54, 55, 58, 65, 74, 75, 80, 82, 118, 122, 126, 138, 138, 139, 144, "…", 3442, 3453, 3486, 3497, 3508], "ζ = 1/4*": [42, 45, 55, 59, 61, 67, 75, 85, 93, 96, 110, 114, 127, 133, 142, "…", 3443, 3455, 3481, 3498, 3507], "ζ = 1/2": [55, 55, 57, 61, 61, 62, 92, 93, 108, 113, 120, 126, 133, 133, 143, 147, "…", 3444, 3457, 3477, 3500, 3505]}, "(0, ζ, 0)": {"ζ = 0": [0, 0, 0, 54, 58, 62, 66, 66, 74, 79, 97, 117, 122, 126, 138, 138, 139, "…", 3442, 3453, 3470, 3508, 3524], "ζ = 1/4*": [17, 18, 36, 48, 49, 65, 66, 70, 74, 79, 97, 112, 122, 122, 132, "…", 3441, 3456, 3468, 3509, 3520], "ζ = 1/2": [34, 34, 34, 34, 66, 66, 67, 67, 74, 74, 98, 98, 122, 122, 133, 133, 143, 143, 149, 149, 166, 166, 176, 176, 184, 184, 199, 199, 206, 206, "…", 1553, 1553, 3404, 3404, 3438, 3438, 3462, 3462, 3514, 3514]}, "(0, 0, ζ)": {"ζ = 0": [0, 0, 0, 54, 55, 58, 65, 66, 74, 82, 93, 117, 122, 126, 138, 138, 139, "…", 3442, 3453, 3474, 3497, 3508], "ζ = 1/4*": [37, 38, 54, 58, 64, 67, 70, 72, 80, 92, 97, 112, 126, 127, 127, "…", 3442, 3452, 3472, 3497, 3504], "ζ = 1/2": [52, 54, 54, 57, 66, 69, 76, 82, 92, 93, 107, 117, 121, 128, 128, "…", 3441, 3452, 3470, 3495, 3502]}}, "density_of_states": {"bin_width_cm-1": 200, "percent_of_modes": [24, 26, 18, 13, 6, 4, 0, 2, 0, 0, 0, 0, 0, 0, 0, 0, 0, 7]}, "mean_frequency_cm-1": 652, "mean_frequency_by_element_cm-1": {"Pb": 68, "Fe": 205, "Ge": 291, "O": 454, "H": 1674}, "debye_temperature_of_the_mean_frequency_K": 1250, "widest_gap_cm-1": 1846, "branch_groups": [{"branches": 80, "range_cm-1": [0, 633], "kinetic_energy_percent": {"O": 58, "Ge": 21}}, {"branches": 20, "range_cm-1": [659, 942], "kinetic_energy_percent": {"O": 64, "H": 28}}, {"branches": 2, "range_cm-1": [1101, 1110], "kinetic_energy_percent": {"H": 92}}, {"branches": 2, "range_cm-1": [1118, 1137], "kinetic_energy_percent": {"H": 92}}, {"branches": 2, "range_cm-1": [1549, 1555], "kinetic_energy_percent": {"H": 94}}, {"branches": 2, "range_cm-1": [3401, 3408], "kinetic_energy_percent": {"H": 96}}, {"branches": 2, "range_cm-1": [3435, 3444], "kinetic_energy_percent": {"H": 93}}, {"branches": 4, "range_cm-1": [3452, 3524], "kinetic_energy_percent": {"H": 93}}], "zero_point_energy_meV_per_atom": 121.2, "vibrational_free_energy_meV_per_atom": {"50 K": 121, "100 K": 119, "200 K": 111, "298 K": 97, "600 K": 22, "1000 K": -127}, "vibrational_entropy_J_per_K_mol_atoms": {"50 K": 1.4, "100 K": 4.6, "200 K": 11.3, "298 K": 17.0, "600 K": 30.0, "1000 K": 41.0}, "isochoric_heat_capacity_J_per_K_mol_atoms": {"50 K": 2.7, "100 K": 6.8, "200 K": 12.6, "298 K": 16.1, "600 K": 20.6, "1000 K": 22.4}, "isochoric_specific_heat_at_298_K_J_per_g_K": 0.475, "mean_on_site_force_constant_N_per_m": {"Pb": 81, "Fe": 170, "Ge": 524, "O": 315, "H": 257}, "rms_displacement_along_one_axis_at_298_K_Å": {"Pb": 0.102, "Fe": 0.08, "Ge": 0.068, "O": 0.095, "H": 0.165}, "rms_displacement_along_one_axis_at_0_K_Å": {"Pb": 0.037, "Fe": 0.043, "Ge": 0.035, "O": 0.06, "H": 0.137}, "rms_displacement_by_axis_at_298_K_Å": {"Pb": {"a": 0.107, "b": 0.1, "c": 0.097}, "Fe": {"a": 0.079, "b": 0.085, "c": 0.079}, "Ge": {"a": 0.064, "b": 0.067, "c": 0.072}, "O": {"a": 0.094, "b": 0.095, "c": 0.096}, "H": {"a": 0.151, "b": 0.174, "c": 0.157}}}, "ground_state": {"method": "r²SCAN+U", "program": "dft", "energy_above_hull_meV_per_atom": 0, "magnetic_order": "antiferromagnetic"}, "notes_on_the_results": {"notes": ["The zone's boundary is listed only where a wave doubles the cell. The softest mode there has 40% of its kinetic energy on Pb, 30% on Ge and 22% on O, and moves the atoms mostly along c. Pb moves furthest.", "The forces are those of its calculated antiferromagnetic order at 0 K.", "The remaining notes are on the crystal's structure and ground state.", "The ground state's band edges weren't searched for again with spin–orbit coupling, so its gap with that may be too wide."]}, "run_times": {"this_property": ["r²SCAN+U single point, 276 runs (spin-polarised): from 52 s (76 atoms, 32 k-points) to 14 min (152 atoms, 16 k-points) on 16 vCPUs, summing to 26 h.", "PBEsol+U single point, 3 runs (76 atoms, spin-polarised): from 18 s (12 k-points) to 41 s (63 k-points) on 16 vCPUs (Intel Xeon), summing to 83 s.", "PBEsol+U search for the lowest filling of the orbitals (76 atoms, 4 k-points, spin-polarised, light settings): 2.5 min on 16 vCPUs (Intel Xeon).", "PBEsol+U relaxation (76 atoms, 12 k-points, spin-polarised, 9 steps): 52 s on 16 vCPUs (Intel Xeon).", "PBEsol+U single point with band energies, 2 runs (76 atoms, 63 k-points, spin-polarised): 75 s (bands at 17 k-points) and 77 s (bands at 29 k-points) on 16 vCPUs (Intel Xeon).", "PBEsol+U DFPT permittivity and Born charges with their ground state (76 atoms, 20 k-points, further k-points of its own for the field's response, spin-polarised): 12 min on 16 vCPUs (Intel Xeon).", "phonopy, phonon spectrum and thermal properties from given force constants (38 atoms): 11 s on 4 vCPUs (AMD EPYC).", "phonopy, phonon density of states from given force constants (38 atoms): 5 s on 4 vCPUs (AMD EPYC).", "phonopy, phonon dispersion from given force constants (38 atoms): 2 s on 4 vCPUs (AMD EPYC).", "Together these used 415 vCPU-hours."]}}